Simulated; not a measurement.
{"formula": "K2GaI3", "space_group": "Immm", "property": "refractive index and optical absorption", "method": {"name": "r²SCAN+rVV10 by independent particles, moved to HSE06's gap, without excitons, local fields, phonons or spin–orbit coupling", "program": "dft", "known_error": "In our tests on 54 crystals with direct gaps over 1.2 eV, it missed the refractive index measured below the gap by 3% on average, while Abbe numbers were about a quarter too high, and absorption near the edge was often only half the measured."}, "notes": ["If p, d or f levels of I form a band edge, spin–orbit coupling mixes them, which can shrink the spread between polarisations.", "The onsets share the error of HSE06's gap. In our tests on 31 oxides and halides of Zn, Cd, Ga, In, Ge, Sn or Sb, HSE06's gap was nearly always narrower than the measured one, by 0.55 eV on average.", "Coordinates of k are in the reciprocal axes of the conventional cell.", "The remaining notes are on the crystal's structure and ground state.", "The gap of a halide in r²SCAN+rVV10 is typically 25 to 35% too narrow, by our tests."], "caution": "Some of these results are doubtful; see the notes after them.", "values": {"refractive_index_at_long_wavelengths": 2.0, "electronic_permittivity": 3.98, "refractive_index_at_589_nm": 2.1, "refractive_index_at_589_nm_by_polarisation": {"along a": 2.08, "along b": 2.16, "along c": 2.05}, "birefringence_at_long_wavelengths": 0.059, "birefringence_at_589_nm": 0.109, "abbe_number": 12, "onset_of_direct_absorption_at_1_per_μm_eV": 3.57, "onset_above_band_gap_eV": 0.08, "onset_of_direct_absorption_at_10_per_μm_eV": 3.58, "direct_absorption_at_589_nm_per_μm": 0, "efficiency_of_an_ideal_solar_cell_0.5_μm_thick_by_direct_absorption_percent": 1.0}, "structure": {"cell": {"a": 4.84, "b": 6.85, "c": 14.573}, "sites": [["K", "4i", 0, 0, 0.3314], ["Ga", "2a", 0, 0, 0], ["I", "2d", 0.5, 0, 0.5], ["I", "4j", 0.5, 0, 0.1572]], "relaxed_in": "r²SCAN+rVV10", "starting_structure": "a calculated one from the Alexandria database"}, "ground_state": {"method": "r²SCAN+rVV10", "program": "dft", "energy_above_hull_meV_per_atom": 76, "magnetic_order": "none"}, "notes_on_the_results": {"notes": ["Every transition is moved up by 0.45 eV, which makes the least direct gap 3.57 eV, as in HSE06. The band gap in HSE06 is 3.49 eV, and without phonons nothing is absorbed between the two.", "The transition across r²SCAN+rVV10's least direct gap, at the zone-boundary point k = (0.5, 0.5, 0), is allowed: its Kane energy 2|p|²/m is 3.90 eV, as a mean over polarisations (0.14 along a, 12 along b and 0.00 along c).", "Some polarisation reaches 1 per μm at 3.57 eV, and at 4.34 eV all of them do, a spread of 0.77 eV. By axis, it is first reached at 4.34 eV along a, 3.57 eV along b and 3.68 eV along c.", "Up to 11 eV, the mean ε₂, smoothed by 0.1 eV, has peaks of 3.0 at 3.7 eV, 6.1 at 5.1 eV, 6.6 at 5.8 eV and 4.1 at 8.4 eV.", "Spin–orbit coupling, which is left out, narrows the least direct gap by 0.07 eV, and may move the onsets by as much."]}, "run_times": {"this_property": ["HSE06 single point with band energies (6 atoms, 32 k-points, bands at 3 k-points): 13 s on 16 vCPUs (Intel Xeon).", "r²SCAN+rVV10 single point with independent-particle optics (6 atoms, 64 k-points, 32-point k-mesh for the optics, 82 bands, k·p interpolation between the k-points): 18 s on 4 vCPUs (AMD EPYC).", "r²SCAN+rVV10 single point with independent-particle optics (6 atoms, 64 k-points, 1 k-point for the optics, 17 empty bands): 23 s on 4 vCPUs (Intel Xeon).", "Together these used 6.2 vCPU-minutes."]}}